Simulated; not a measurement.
{"formula": "Co3Ti3Te2O16", "space_group": "Cm", "property": "relaxed structure and formation energy", "method": {"name": "r²SCAN+U (U = 2.3 eV on Co and 1.4 eV on Ti)", "program": "dft", "known_error": "On oxides and halides with a U in our tests, it missed measured formation enthalpies by 0.03 eV per atom and volumes by 1% on average. Its competing phases and elements may have used any of our builds. Put on one zero, their energies agreed within 0.13 meV per atom in nine of ten, but about one magnetic run in fifty ended in another state."}, "notes": ["DFT took every step of the relaxation. No distortion of lower symmetry was looked for, except any that an order of spins or orbitals brings, so the crystal may be unstable against one.", "The values with spin–orbit coupling rest on a further run, with no atom moved and the spins started along c. All the others leave it out.", "The hull is built from a list of measured and predicted phases of these elements, in the same method. Most of those were relaxed by a learned potential and then loosely by DFT, which in a few left the potential's cell as it was.", "The energies of the metals with a U, and of O₂, F₂ and Cl₂, each have a shift that is fitted to measured formation enthalpies.", "A label such as Co1 counts that element's sites, in the structure's order.", "The formation energy is relative to Co's fitted energy, Ti's fitted energy, trigonal Te and O₂'s fitted energy.", "In our tests on oxides, the gap in r²SCAN with a U missed measured ones by 0.5 eV on average, and was about as often too wide as too narrow.", "r²SCAN+U can choose the wrong magnetic order, or give one to a crystal that really has none."], "caution": "Some of these results are doubtful; see the notes after them.", "structure": {"cell": {"a": 10.445, "b": 5.867, "c": 9.116, "beta": 91.28}, "sites": [["Co", "2a", 0, 0, 0], ["Co", "4b", 0.0836, 0.2543, 0.5032], ["Ti", "2a", 0.3321, 0, 0.518], ["Ti", "4b", 0.2585, 0.2506, 0.0091], ["Te", "2a", 0.5091, 0, 0.7838], ["Te", "2a", 0.845, 0, 0.2879], ["O", "2a", 0.0074, 0, 0.39], ["O", "2a", 0.1639, 0, 0.5942], ["O", "2a", 0.1782, 0, 0.096], ["O", "2a", 0.3553, 0, 0.9067], ["O", "2a", 0.504, 0, 0.4131], ["O", "2a", 0.6452, 0, 0.6377], ["O", "2a", 0.6983, 0, 0.1471], ["O", "2a", 0.8207, 0, 0.9001], ["O", "4b", 0.0893, 0.2657, 0.8956], ["O", "4b", 0.2702, 0.2636, 0.4033], ["O", "4b", 0.4042, 0.2763, 0.1491], ["O", "4b", 0.4234, 0.2135, 0.6512]], "relaxed_in": "r²SCAN+U (U = 2.3 eV on Co and 1.4 eV on Ti)", "before_relaxation": {"source": "a calculated one from the Alexandria database", "space_group": "Cm", "cell": {"a": 10.517, "b": 5.92, "c": 9.241, "beta": 91.32}, "sites": [["Co", "2a", 0, 0, 0], ["Co", "4b", 0.0842, 0.2549, 0.5014], ["Ti", "2a", 0.332, 0, 0.5184], ["Ti", "4b", 0.26, 0.2506, 0.0075], ["Te", "2a", 0.5109, 0, 0.7824], ["Te", "2a", 0.845, 0, 0.2867], ["O", "2a", 0.0085, 0, 0.3907], ["O", "2a", 0.165, 0, 0.5937], ["O", "2a", 0.1787, 0, 0.093], ["O", "2a", 0.3561, 0, 0.9063], ["O", "2a", 0.5044, 0, 0.4111], ["O", "2a", 0.6467, 0, 0.6354], ["O", "2a", 0.6986, 0, 0.1451], ["O", "2a", 0.8209, 0, 0.8985], ["O", "4b", 0.0905, 0.2636, 0.8955], ["O", "4b", 0.2698, 0.2619, 0.4026], ["O", "4b", 0.4056, 0.2758, 0.1477], ["O", "4b", 0.4244, 0.2142, 0.6495]]}}, "values": {"formation_energy_eV_per_atom": -1.87, "energy_above_hull_meV_per_atom": 124, "band_gap_eV": 0.61, "gap_is_direct": true, "least_direct_gap_eV": 0.61, "density_g_per_cm3": 4.95, "volume_Å3_per_atom": 11.63, "magnetic_order": "ferrimagnetic", "kind_of_order_is_decided_in_this_method": false, "net_moment_μB_per_formula_unit": 3.0, "formation_energy_with_spin_orbit_eV_per_atom": -1.864, "band_gap_with_spin_orbit_eV": 0.6, "dimensions_of_bonding": 3, "is_polar": true, "nearest_neighbours_Å": {"Co–O": 1.85, "Ti–O": 1.88, "Te–O": 1.9}, "neighbours": {"Co1": "6 O (1 at 2.04, 3 at 2.06 and 2 at 2.15 Å) [CoO₆ octahedron, angles 75 to 102°]", "Co2": "6 O at 1.85 to 2.18 Å [CoO₆ octahedron, uneven bonds, angles 78 to 101°]", "Ti1 and Ti2": "6 O at 1.88 to 2.05 Å [TiO₆ octahedron, angles 78 to 104°]", "Te1 and Te2": "6 O at 1.90 to 1.98 Å [TeO₆ octahedron, angles 80 to 96°]", "O1 and O6": "1 Te at 1.92 to 1.97 Å and 2 Co at 1.97 to 1.99 Å", "O2 and O5": "2 Co at 1.85 to 1.89 Å and 1 Ti at 1.90 to 2.05 Å", "O3 and O8": "2 Ti at 1.88 to 1.89 Å and 1 Co at 2.04 to 2.06 Å", "O4 and O7": "1 Te at 1.98 Å and 2 Ti at 2.02 to 2.04 Å", "O9, O10, O11 and O12": "1 Te at 1.90 to 1.95 Å, 1 Ti at 1.97 to 2.03 Å and 1 Co at 2.06 to 2.18 Å"}, "shortest_distances_of_other_pairs_Å": {"Co–Co": 2.88, "Co–Ti": 2.92, "Ti–Ti": 2.93}, "lowest_mixture_of_other_formulas": [{"formula": "CoTeO4", "space_group": "P2_1/c", "share_of_atoms": 0.5, "formation_energy_eV_per_atom": -1.258, "structure_is_from": "the Materials Project"}, {"formula": "TiO2", "space_group": "I4_1/amd", "share_of_atoms": 0.375, "formation_energy_eV_per_atom": -3.301, "structure_is_from": "the Materials Project"}, {"formula": "Co3O4", "space_group": "Fd-3m", "share_of_atoms": 0.097, "formation_energy_eV_per_atom": -1.309, "structure_is_from": "the Materials Project"}, {"formula": "O2", "share_of_atoms": 0.028}], "energy_above_that_mixture_meV_per_atom": 124, "lower_form_from_a_second_start": {"space_group": "P1", "cell": {"a": 5.887, "b": 5.917, "c": 9.107, "alpha": 89.22, "beta": 89.2, "gamma": 60.33}, "sites": [["Co", "1a", 0, 0, 0], ["Co", "1a", 0.1837, 0.1618, 0.4921], ["Co", "1a", 0.6714, 0.165, 0.4961], ["Ti", "1a", 0.4904, 0.5168, 0.9889], ["Ti", "1a", 0.6819, 0.6607, 0.4853], ["Ti", "1a", 0.994, 0.5146, 0.9909], ["Te", "1a", 0.1631, 0.6828, 0.7106], ["Te", "1a", 0.4856, 0.0239, 0.2174], ["O", "1a", 0.0059, 0.0046, 0.6053], ["O", "1a", 0.0117, 0.5149, 0.5965], ["O", "1a", 0.1742, 0.1799, 0.1056], ["O", "1a", 0.1759, 0.6438, 0.0999], ["O", "1a", 0.3072, 0.3894, 0.8532], ["O", "1a", 0.3212, 0.8075, 0.8497], ["O", "1a", 0.3477, 0.8686, 0.3609], ["O", "1a", 0.352, 0.2962, 0.3652], ["O", "1a", 0.4805, 0.5292, 0.5975], ["O", "1a", 0.5103, 0.0041, 0.5886], ["O", "1a", 0.6397, 0.7105, 0.0962], ["O", "1a", 0.6423, 0.1807, 0.1045], ["O", "1a", 0.789, 0.8437, 0.3456], ["O", "1a", 0.824, 0.355, 0.9023], ["O", "1a", 0.842, 0.3259, 0.4019], ["O", "1a", 0.8756, 0.8052, 0.8491]]}}, "notes_on_the_results": {"notes": ["Through its 6 O, Co1 shares edges with 4 Ti and 1 Te, and corners with 2 Te. Through its 6 O, Co2 shares edges with 2 Co, 2 Ti and 1 Te, and corners with 2 Te. Through its 6 O, Ti1 shares edges with 4 Co and 1 Te, and corners with 2 Te. Through its 6 O, Ti2 shares edges with 2 Co, 2 Ti and 1 Te, and corners with 2 Te. Through its 6 O, Te1 shares edges with 2 Co and 1 Ti, and corners with 2 Co and 4 Ti. Through its 6 O, Te2 shares edges with 1 Co and 2 Ti, and corners with 4 Co and 2 Ti.", "Started from a learned potential's guess instead, DFT relaxes the crystal into another form, with space group P1 and 11.48 Å³ per atom, which is 6 meV per atom lower, and which the energy above the hull doesn't count. That form is ferrimagnetic, with moments of up to 2.57 μB within atomic spheres.", "Neighbours in that form: Co1 has 6 O at 2.02 to 2.16 Å [CoO₆ octahedron, angles 75 to 102°]. Co2 has 6 O at 1.89 to 2.06 Å [CoO₆ octahedron, angles 78 to 100°]. Co3 has 6 O at 1.83 to 2.17 Å [CoO₆ octahedron, uneven bonds, angles 78 to 101°]. Ti1, Ti2 and Ti3 have 6 O at 1.87 to 2.07 Å [TiO₆ octahedron, angles 78 to 103°]. Te1 and Te2 have 6 O at 1.89 to 1.98 Å [TeO₆ octahedron, angles 80 to 97°]. O1 and O8 have 1 Te at 1.91 to 1.95 Å and 2 Co at 1.92 to 2.04 Å. O2, O3, O6, O7, O9, O12 and O16 have 1 Te at 1.89 to 1.97 Å, 1 Ti at 1.96 to 2.07 Å and 1 Co at 1.93 to 2.16 Å. O4 and O14 have 2 Ti at 1.87 to 1.90 Å and 1 Co at 2.02 to 2.04 Å. O5 and O11 have 1 Te at 1.96 to 1.98 Å and 2 Ti at 2.02 to 2.05 Å. O10 and O15 have 2 Co at 1.83 to 1.94 Å and 1 Ti at 1.89 to 2.01 Å. O13 has 1 Ti at 1.95 Å, 1 Te at 1.96 Å and 1 Co at 2.17 Å. The shortest Co–Co distance is 2.88 Å, Co–Ti 2.89 Å and Ti–Ti 2.93 Å.", "The other values and the later notes are of the crystal, and not of that form.", "The TiO₂ in the mixture lies 8 meV per atom below its usual form, which is in space group P4_2/mnm (COD 9001681).", "No other structure of this formula was found to lie lower.", "The magnetic order is undecided, since most of the net moment is that of Co spins, alone or in chains or layers, on which the other spins' couplings largely cancel, and no order was obtained that differs only in that these alternate.", "Occupations of the d shells' natural orbitals, out of 1 for each spin, with U = 2.3 eV on Co and 1.4 eV on Ti: Co1, majority 1.00 × 2, 0.99 × 3 and minority 0.99, 0.98, 0.14, 0.12, 0.04; Co2, majority 1.00 × 3, 0.99, 0.58 and minority 0.99 × 2, 0.30, 0.17, 0.09; Ti1, 0.30, 0.29, 0.18, 0.15, 0.14 in both spins; Ti2, 0.31, 0.27, 0.20, 0.17, 0.14 in both spins.", "The electrons with a U may settle in several states, and this is the lowest that a search found in this cell.", "The band gap is direct, at the zone-boundary point k = (0.5, 0.5, 0). Both edges of the gap belong to the majority spin. Here k is in the reciprocal axes of the conventional cell."]}, "run_times": {"relaxation_and_ground_state": ["The learned potential PET-OMat, first guess at the structure, which DFT may not use (24 atoms): 8 s on 4 vCPUs (Intel Xeon).", "r²SCAN+U single point, 5 runs (24 atoms): from 22 s (75 k-points, light settings) to 90 s (36 k-points, spin-polarised) on 4 vCPUs (AMD EPYC), summing to 4.5 min.", "r²SCAN+U single point, 63 runs: from 11 s (24 atoms, 24 k-points, spin-polarised, light settings) to 4.1 min (24 atoms, 168 k-points, spin-polarised) on 16 vCPUs (AMD EPYC), summing to 76 min.", "r²SCAN+U search for the lowest filling of the orbitals, 6 runs (24 atoms, spin-polarised, light settings): from 29 s (12 k-points) to 31 min (16 k-points) on 4 vCPUs (AMD EPYC), summing to 62 min.", "r²SCAN+U relaxation, 13 runs: from 21 s (24 atoms, 75 k-points, spin-polarised, 3 steps) to 3.0 min (48 atoms, 40 k-points, spin-polarised, 6 steps) on 16 vCPUs (AMD EPYC), summing to 20 min.", "r²SCAN+U single point with band energies, 4 runs (24 atoms, spin-polarised): from 31 s (60 k-points, bands at 16 k-points) to 2.6 min (128 k-points, bands at 265 k-points) on 16 vCPUs (AMD EPYC), summing to 5.5 min.", "r²SCAN+U+SOC single point with band energies (24 atoms, 60 k-points, bands at 16 k-points): 2.2 min on 16 vCPUs (AMD EPYC).", "Together these used 32 vCPU-hours."]}}